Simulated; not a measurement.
{"formula": "Sc2Rh5AgB2", "space_group": "P4/mbm", "property": "electric field gradients and quadrupole couplings", "method": {"name": "r²SCAN", "program": "dft", "known_error": "In our tests on 74 crystals, 83 quadrupole couplings of various elements lay typically 10% from the measured ones, and within 25% four times in five, though small ones can be far off."}, "notes": ["The gradients are for atoms at rest. Vzz is the tensor's principal value of largest size. A coupling is the size of eQVzz/h, for the isotope's tabulated quadrupole moment Q (Stone, IAEA, INDC(NDS)-0833, 2021). A site's number counts its element's sites in the structure's order."], "caution": "Some of these results are doubtful; see the notes after them.", "values": {"sites": {"Sc": {"Vzz_1e21_V_per_m2": 1.61, "asymmetry": 0.96, "isotope": "45Sc", "quadrupole_coupling_size_MHz": 8.55, "highest_NQR_line_MHz": 1.65}, "Rh1": {"Vzz_1e21_V_per_m2": -9.0, "asymmetry": 0.21}, "Rh2": {"Vzz_1e21_V_per_m2": -3.94, "asymmetry": 0.96}, "Ag": {"Vzz_1e21_V_per_m2": null}, "B": {"Vzz_1e21_V_per_m2": 0.48, "asymmetry": 0.45, "Vzz_axis": "at right angles to c", "isotope": "11B", "quadrupole_coupling_size_MHz": 0.474, "highest_NQR_line_MHz": 0.245}}}, "structure": {"cell": {"a": 9.372, "c": 3.1}, "sites": [["Sc", "4g", 0.1755, 0.6755, 0], ["Rh", "2c", 0, 0.5, 0.5], ["Rh", "8j", 0.072, 0.2237, 0.5], ["Ag", "2a", 0, 0, 0], ["B", "4g", 0.3749, 0.8749, 0]], "relaxed_in": "r²SCAN", "starting_structure": "a calculated one from the Alexandria database"}, "ground_state": {"method": "r²SCAN", "program": "dft", "energy_above_hull_meV_per_atom": 35, "magnetic_order": "none"}, "notes_on_the_results": {"notes": ["In 10²¹ V/m², Vzz comes out as −0.04 (asymmetry 0.00) at Ag. That isn't given as a value, since it changes much with the k-points.", "By Löwdin's projections, B's p orbital along the axis of Vzz holds 0.85 electrons, and the two across it 0.88 each on average. These counts move charge from anions to cations, so they compare only between sites with like neighbours, and to about 0.03 electron. In our tests an imbalance of under 0.2 electron followed the gradient poorly.", "At Sc, Rh1 and Rh2, a coarser mesh of k-points may change the gradient by up to a quarter, or by 0.04 × 10²¹ V/m² where it is small.", "Where the asymmetry is near 1, Vzz's sign and axis say little."]}, "run_times": {"this_property": ["r²SCAN single point with electric field gradients, 2 runs (20 atoms): 11 s (324 k-points) and 21 s (700 k-points) on 16 vCPUs (Intel Xeon).", "r²SCAN single point (20 atoms, 324 k-points): 19 s on 16 vCPUs (Intel Xeon).", "Together these used 14 vCPU-minutes."]}}